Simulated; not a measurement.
{"what": "Modifying a surface, as before an etch: added I, on bare NbN(100)", "coverage": "4 I atoms in the cell, which is 5.2 per nm², or 1/2 for each (1×1) cell of the unreconstructed face", "series": "The coverage changes, through 1, 2, 4, 6 and 8 in the cell.", "method": "Plane-wave PAW DFT in our DFT code, with a smooth cutoff centred on 570 eV, a shifted 4×4 mesh, a dipole correction, and Gaussian smearing of 0.2 eV, extrapolated to zero. Slabs and gases were relaxed in r²SCAN+rVV10. RPBE and rev-vdW-DF2 are single points on the r²SCAN+rVV10 structures and lattice, and of those only rev-vdW-DF2 has dispersion. The cell keeps the untreated lattice, so a modified layer can be strained. Energies have no zero-point, thermal or spin–orbit terms, and none is a barrier. Each slab's energy had a search for lower electronic states, spin-polarised ones included. Each gas is the lowest of a few shapes, in each functional's own lowest spin, which needn't be the measured ground state.", "starting_surface": "Nb₃₂N₃₂, over 77.5 Å². The slab was cut from the bulk crystal, with 4 atomic layers. The lowest 2 are held at the bulk's places.", "search": "Basin hopping with short anneals, on the learned potentials PET-MAD-XS and PET-MAD-S (1.6), which have no spin, tried 7,158 structures, with the added atoms on the surface, in its bonds and beneath it. The lowest structures on like materials and with other added elements were also tried here, first on a learned potential. The surface's own atoms could move, but none was added or lost. A structure didn't count if a molecule had come off, if two like added atoms had bonded, if one lay among the held atoms, or if it stood over 6 Å above the starting top. DFT calculated 11 of them and relaxed 2, with PET-MAD-S choosing the optimiser's steps. DFT ranked them without spin, apart from the few that had a search for lower states, and then tried 1 of the others again with spin. The lowest in this cell needn't be the real surface's form, nor one that it can reach.", "known_errors": "This surface's values haven't been checked against measurements. On elemental metals, r²SCAN+rVV10 overbound 14 measured adatoms by a mean 12% of their bonds (0.41 eV), and RPBE erred by 5%. Against nine measured enthalpies of reactions among main-group gases, the bare electronic energies were off by a mean 2% (0.16 eV) in r²SCAN+rVV10, 8% in RPBE, 5% in rev-vdW-DF2 and 2% in HSE06. Against four of tungsten's fluorides, which also lack spin–orbit coupling, r²SCAN+rVV10 overbound by a mean 7% (0.9 eV). Removal energies haven't been checked against measurements, and aren't etch rates. They can jump by several eV between coverages, with how well the hole heals. Of about 1,600 whose remaining atoms another calculation also reached, a fifth were over 10% lower with the rest in its lowest known form. RPBE's removal energies can be far below the others'. In one test each on Si, TiN and HfO₂, relaxing the slabs in RPBE at its own volume raised them by 1, 5 and 19% (up to 0.65 eV), which closed under a fifth of that difference. A second search, twice as hard and from another seed, ended over 0.05 eV a cell above or below the first in 3 of 78 plain overlayers, and in 33 of 76 rebuilt layers. Those 33 differed by a median 3% of the mean reaction energy (0.04 eV), and four by over 10%. On the same structures and one k-point, VASP differed from our DFT code by a mean 0.7% in both 173 reaction energies (0.01 eV) and 100 removal energies (0.03 eV).", "lowest_structure_in_r²SCAN+rVV10": "The added atoms lie on the surface, and break none of its back bonds.", "reaction_energies_eV (negative is downhill)": [{"reaction": "1/2 I₂(g) → I(surface)", "mean_from_the_starting_surface": {"r²SCAN+rVV10": -1.9, "RPBE": -1.13, "rev-vdW-DF2": -1.67}, "methods_on_its_sign": "they agree", "mean_from_2_to_4_in_the_cell": {"r²SCAN+rVV10": -1.79, "RPBE": -0.92, "rev-vdW-DF2": -1.57}}, {"reaction": "I(g) → I(surface)", "mean_from_the_starting_surface": {"r²SCAN+rVV10": -2.95, "RPBE": -2.13, "rev-vdW-DF2": -2.78}, "methods_on_its_sign": "they agree"}, {"reaction": "HI(g) → I(surface) + 1/2 H₂(g)", "mean_from_the_starting_surface": {"r²SCAN+rVV10": -1.85, "RPBE": -1.09, "rev-vdW-DF2": -1.66}, "methods_on_its_sign": "they agree"}], "taking_off_an_atom": {"about": "The energy to take one atom of the surface into the gas, alone or with ligands from within 5 Å. PET-MAD-S ranked up to 12 unlike atoms that have enough within that reach, mostly with only their own and the nearest others, and DFT relaxed what the easiest of those left behind. That had no further search, so each value is an upper bound on its reaction's energy in this cell. A lone atom was taken from a modified site. Bonds and moves are net changes, since a like atom can drop into the hole. Only these products were tried.", "from_this_surface": [{"leaves_as": "NbI(g)", "its_unpaired_electrons_in_r²SCAN+rVV10": 4, "energy_eV": {"r²SCAN+rVV10": 7.96, "RPBE": 6.41, "rev-vdW-DF2": 8.5}, "methods_on_the_sign": "they agree", "bonds_cut": {"Nb–N": 5}, "its_ligands": "It had 1 of its 1 ligand already.", "atoms_tried": 2, "largest_move_of_the_rest_Å": 0.29}], "from_the_starting_surface": [{"leaves_as": "Nb(g)", "its_unpaired_electrons_in_r²SCAN+rVV10": 5, "energy_eV": {"r²SCAN+rVV10": 8.64, "RPBE": 7.92, "rev-vdW-DF2": 9.38}, "methods_on_the_sign": "they agree", "bonds_cut": {"Nb–N": 5}, "atoms_tried": 1, "largest_move_of_the_rest_Å": 0.2}]}, "the_modified_layer": {"about": "All in r²SCAN+rVV10, as means over each group. For the surface's own atoms, two numbers are the values before and after the modification. Bonds are judged by distance. A back bond joins two of the starting surface's atoms, other than H and terminal groups, and counts as broken once it's 25% longer or another atom has gone into it. ICOHP (more negative for a stronger covalent bond, and not a bond energy) and the bond order ICOBI come from our DFT code's own, still provisional projection, and compare only between bonds of the same elements. Bader's charges are left out where their basins are in doubt. Löwdin's depend on the projection, and show only trends.", "added_atoms": [{"atoms": "4 I, bonded to 1 Nb", "height_over_those_Å": 2.74, "Bader_charge_e": -0.45, "Löwdin_charge_e": -0.21, "I–Nb": {"length_Å": 2.745, "ICOHP_eV": -3.7, "ICOBI": 0.81}}], "lowest_and_highest_added_atom_over_the_starting_top_Å": [2.62, 2.63], "mean_distance_to_the_nearest_like_added_atom_Å": {"I": 4.27}, "the_surface's_atoms": [{"atoms": "4 Nb, bonded to 1 I of the added atoms", "rise_Å": 0.19, "Bader_charge_e": [1.81, 1.97], "change_of_Löwdin_charge_e": 0.0, "back_bonds_an_atom": {"before": 5.0, "kept": 5.0}, "kept_back_bonds": {"to": "N", "length_Å": [2.19, 2.209], "ICOHP_eV": [-3.76, -3.54], "ICOBI": [0.57, 0.515]}}], "broken_back_bonds_in_the_cell": 0}, "levels_eV": {"work_function_before_and_after": {"r²SCAN+rVV10": [3.18, 5.66], "RPBE": [3.0, 5.39], "rev-vdW-DF2": [3.56, 5.65]}, "its_change": {"r²SCAN+rVV10": 2.48, "RPBE": 2.39, "rev-vdW-DF2": 2.09}}, "other_structures": {"others_that_r²SCAN+rVV10_relaxed_to_within_0.01_to_0.2_eV_a_cell": 0, "some_with_other_sites_or_bonds (which needn't be the next lowest)": [{"r²SCAN+rVV10_energy_above_this_one_eV_a_cell": 0.65, "added_atoms": "3 I bonded to 2 Nb; 1 I bonded to 1 Nb. Broken bonds of the surface's own: 1."}]}, "structure": {"about": "Relaxed in r²SCAN+rVV10, in Cartesian Å, and without its 32 deepest atoms.", "cell": [[8.805, 0.0, 0.0], [0.0, 8.805, 0.0], [0.0, 0.0, 26.0]], "added": ["I 6.57 6.70 11.38", "I 2.17 2.30 11.38", "I 6.70 2.17 11.38", "I 2.30 6.57 11.38"], "others": ["N 6.57 4.43 8.71", "N 2.17 0.02 8.71", "N 4.43 2.17 8.71", "N 0.02 6.57 8.71", "Nb 6.71 6.53 8.65", "Nb 2.31 2.13 8.65", "Nb 6.53 2.31 8.65", "Nb 2.13 6.71 8.65", "N 6.59 8.80 8.55", "N 4.40 6.59 8.55", "N 8.80 2.19 8.55", "N 2.19 4.40 8.55", "Nb 8.77 4.36 8.46", "Nb 4.36 8.77 8.46", "Nb 8.76 8.77 8.46", "Nb 4.36 4.37 8.46", "Nb 6.76 4.33 6.50", "Nb 2.36 8.74 6.50", "Nb 4.33 2.36 6.50", "Nb 8.74 6.76 6.50", "Nb 6.77 8.72 6.43", "Nb 8.72 2.36 6.43", "Nb 2.36 4.32 6.43", "Nb 4.31 6.77 6.43", "N 2.12 2.14 6.43", "N 6.53 6.54 6.43", "N 6.54 2.12 6.43", "N 2.14 6.53 6.43", "N 4.56 0.16 6.39", "N 0.16 4.56 6.39", "N 4.56 4.56 6.39", "N 0.16 0.16 6.39"]}, "run_times": ["r²SCAN+rVV10 relaxation of the starting surface in our DFT code, with other functionals' single points (64 atoms): 2,398 s on 16 vCPUs (Intel Xeon).", "r²SCAN+rVV10 relaxations of a gas in our DFT code, with other functionals' single points, 6 runs (1 to 2 atoms): 29 to 4,399 s each on 8 vCPUs (AMD EPYC, AMD EPYC 9755).", "relaxations with the treatment undone, on the learned potential PET-MAD-S (1.6): 26 s on 32 vCPUs (Intel Xeon 6975P-C).", "r²SCAN+rVV10 relaxations of the surfaces that products leave behind, in our DFT code, with other functionals' single points, 2 runs (63 to 66 atoms): 1,122 to 1,391 s each on 32 vCPUs (Intel Xeon 6975P-C).", "basin hopping on the learned potentials PET-MAD-XS and PET-MAD-S (1.6), 2 runs (68 atoms): 629 to 632 s each on 16 vCPUs (Intel Xeon).", "r²SCAN+rVV10 relaxations of a coverage's candidates in our DFT code, with other functionals' single points, 2 runs (68 atoms): 1,214 to 4,316 s each on 32 vCPUs (AMD EPYC 9755).", "relaxations with a learned potential, and not DFT (68 atoms): 1 s on one shared H100.", "a look for atoms to remove, on the learned potential PET-MAD-S (1.6): 25 s on 32 vCPUs (AMD EPYC 9755)."]}